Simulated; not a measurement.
{"formula": "C14H12N2NiO2", "space_group": "P2_1/c", "property": "spin–orbit splittings at the band edges", "method": {"name": "r²SCAN with spin–orbit coupling", "program": "dft", "known_error": "In our tests on 11 semiconductors with no atom heavier than tellurium, r²SCAN's split-off energies were typically 5% under the measured ones (in Carrier and Wei, arXiv:cond-mat/0403409), while its gaps are usually too narrow, and its spin splittings have had only one test against measurement (Sakano et al., arXiv:1205.3005)."}, "notes": ["The bands, and so the gap, were made self-consistent with spin–orbit coupling, with no atom moved.", "The crystal has an inversion, which with time reversal keeps every level twofold, so no band's spins are split.", "Coordinates of k are in the reciprocal axes of the conventional cell."], "caution": "The crystal's structure or ground state is in some doubt; see the notes after the results.", "structure": {"cell": {"a": 12.601, "b": 5.769, "c": 7.835, "beta": 93.45}, "sites": [["N", "4e", 0.0864, 0.2508, 0.9786], ["H", "4e", 0.0548, 0.1165, 0.4063], ["H", "4e", 0.2223, 0.0553, 0.5153], ["H", "4e", 0.2197, 0.5805, 0.3221], ["H", "4e", 0.378, 0.1682, 0.6705], ["H", "4e", 0.4029, 0.6758, 0.4285], ["H", "4e", 0.4839, 0.0565, 0.3523], ["Ni", "2a", 0, 0, 0], ["C", "4e", 0.1826, 0.2179, 0.541], ["C", "4e", 0.1938, 0.6021, 0.6841], ["C", "4e", 0.2405, 0.1141, 0.1424], ["C", "4e", 0.256, 0.7571, 0.7881], ["C", "4e", 0.3451, 0.1654, 0.2039], ["C", "4e", 0.3582, 0.7014, 0.8471], ["C", "4e", 0.4041, 0.0115, 0.3051], ["O", "4e", 0.0975, 0.6643, 0.6341]], "relaxed_in": "r²SCAN+rVV10", "starting_structure": "a measured one from the Crystallography Open Database"}, "values": {"r²SCAN_gap_without_the_coupling_eV": 1.82, "r²SCAN_gap_with_the_coupling_eV": 1.81, "valence_top_at": "zone-boundary point k = (0.5, 0, 0)", "conduction_bottom_at": "Γ", "valence_spin_splitting_meV": 0, "valence_spin_splitting_coefficient_α_eV_Å": 0, "conduction_spin_splitting_meV": 0, "conduction_spin_splitting_coefficient_α_eV_Å": 0}, "ground_state": {"method": "r²SCAN+rVV10", "program": "dft", "energy_above_hull_meV_per_atom": 174, "magnetic_order": "none"}, "notes_on_the_results": {"notes": ["Without the coupling, neither edge is a threefold level that lies clear of the other bands, so no split-off energy is given.", "The remaining notes are on the crystal's structure and ground state.", "Its volume ends 7% smaller than in the measured structure from which it began. The calculation leaves out thermal and zero-point expansion.", "In our tests on crystals of molecules, so narrow a gap in r²SCAN+rVV10 was typically 40 to 50% narrower than HSE06's."]}, "run_times": {"this_property": ["r²SCAN single point, 2 runs (62 atoms): 5 s (18 k-points) and 21 s (80 k-points) on 16 vCPUs.", "r²SCAN single point with band energies, 2 runs (62 atoms, 18 k-points): 12 s (bands at 10 k-points) and 18 s (bands at 49 k-points) on 16 vCPUs (Intel Xeon).", "r²SCAN+SOC single point with band energies (62 atoms, 18 k-points, with a search for the band edges over many further k-points): 17 s on 16 vCPUs (AMD EPYC).", "Together these used 19 vCPU-minutes."]}}